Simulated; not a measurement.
{"formula": "AgAlO2", "space_group": "R3m", "property": "relaxed structure and formation energy", "method": {"name": "r²SCAN", "program": "dft", "known_error": "On oxides and halides in our tests, it missed measured formation enthalpies by 0.07 eV per atom and volumes by 1% on average. Its competing phases and elements may have used any of our builds. Put on one zero, their energies agreed within 0.13 meV per atom in nine of ten, but about one magnetic run in fifty ended in another state."}, "notes": ["A learned potential took the relaxation's first steps, and DFT finished it. No distortion of lower symmetry was looked for, except any that an order of spins or orbitals brings, so the crystal may be unstable against one.", "The hull is built from a list of measured and predicted phases of these elements, in the same method. Most of those were relaxed by a learned potential and then loosely by DFT, which in a few left the potential's cell as it was.", "In our tests the cohesive energies of 22 transition metals missed by 0.4 eV per atom on average, and a compound carries its elements' errors in proportion.", "A label such as O1 counts that element's sites, in the structure's order.", "The formation energy is relative to fcc Ag, fcc Al and O₂ molecules.", "The relaxed crystal is itself among the listed phases, one from the Materials Project.", "r²SCAN puts Cu's and Ag's filled d levels too high, so such a compound's gap is typically 0.8 to 1.5 eV too narrow, and can close."], "values": {"formation_energy_eV_per_atom": -2.102, "energy_above_hull_meV_per_atom": 80, "cohesive_energy_eV_per_atom": 5.14, "band_gap_eV": 1.57, "gap_is_direct": false, "least_direct_gap_eV": 2.19, "density_g_per_cm3": 6.46, "volume_Å3_per_atom": 10.72, "magnetic_order": "none", "dimensions_of_bonding": 3, "is_polar": true, "nearest_neighbours_Å": {"Al–O": 1.9, "Ag–O": 2.16}, "neighbours": {"Ag": "4 O (1 at 2.16 and 3 at 2.55 Å) and 6 Ag at 2.86 Å", "Al": "6 O (3 at 1.90 and 3 at 1.93 Å) [AlO₆ octahedron, angles 83 to 98°]", "O1": "3 Al at 1.93 Å and 3 Ag at 2.55 Å", "O2": "3 Al at 1.90 Å and 1 Ag at 2.16 Å"}, "shortest_distances_of_other_pairs_Å": {"Al–Al": 2.86, "Ag–Al": 2.96}, "lowest_mixture_of_other_formulas": [{"formula": "Al2O3", "space_group": "R-3c", "share_of_atoms": 0.625, "formation_energy_eV_per_atom": -3.308, "structure_is_from": "the Materials Project"}, {"formula": "Ag2O", "space_group": "Pn-3m", "share_of_atoms": 0.375, "formation_energy_eV_per_atom": -0.148, "structure_is_from": "the Materials Project"}], "energy_above_that_mixture_meV_per_atom": 21}, "measured": ["Measured on AgAlO2 (Pna21): band gap 2.95 eV (powder).", "Measured on AgAlO2 (β, cristobalite type): band gap 2.95 eV.", "Measured on AgAlO2 (Pna21): optical gap 2.8 eV (give or take 0.1, at an unstated temperature, by diffuse reflectance, on a powder).", "Measured on AlAgO2 (P63/mmc): volume 11.09 Å³/atom (diffraction)."], "structure": {"cell": {"a": 2.858, "c": 18.174}, "sites": [["Ag", "3a", 0, 0, 0], ["Al", "3a", 0, 0, 0.1627], ["O", "3a", 0, 0, 0.4405], ["O", "3a", 0, 0, 0.8809]], "relaxed_in": "r²SCAN", "before_relaxation": {"source": "a calculated one from the Alexandria database", "space_group": "R3m", "cell": {"a": 2.897, "c": 18.396}, "sites": [["Ag", "3a", 0, 0, 0], ["Al", "3a", 0, 0, 0.1629], ["O", "3a", 0, 0, 0.4412], ["O", "3a", 0, 0, 0.8807]]}}, "notes_on_the_results": {"notes": ["Through its 4 O, Ag shares a face with 1 Al, and corners with 6 Ag (Ag–O–Ag 68°) and 9 Al. Through its 6 O, Al shares a face with 1 Ag, edges with 6 Al, and corners with 9 Ag.", "The crystal lies 80 meV per atom above another structure of this formula, a measured one (COD 1509232) in space group P6_3/mmc. That structure has a formation energy of −2.182 eV per atom and 11.0 Å³ per atom, and is listed with 8 atoms in its primitive cell. On its own mesh of k-points, that structure's gap is 1.9 eV in r²SCAN.", "No moments survive from a start with parallel spins.", "The band gap is indirect, from the zone-boundary point k = (0.5, 0, 0.5) to Γ. The least direct gap lies at Γ. Here k is in the reciprocal axes of the conventional cell."]}, "run_times": {"relaxation_and_ground_state": ["The learned potential PET-MAD, first guess at the structure, which DFT may not use (4 atoms): 12 s on 4 vCPUs (Intel Xeon).", "r²SCAN single point, 2 runs (4 atoms): 6 s (256 k-points, spin-polarised) and 7 s (968 k-points) on 4 vCPUs (AMD EPYC).", "r²SCAN relaxation (4 atoms, 256 k-points, 7 steps): 7 s on 4 vCPUs (AMD EPYC).", "r²SCAN single point with band energies, 3 runs (4 atoms, 256 k-points): from 5 s (bands at 19 k-points) to 7 s (bands at 154 k-points) on 4 vCPUs (AMD EPYC), summing to 17 s.", "Together these used 3.3 vCPU-minutes."]}}